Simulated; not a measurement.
{"formula": "La4SnSb2Te", "space_group": "I-4m2", "property": "optical response and colour of a metal", "method": {"name": "r²SCAN+rVV10", "program": "dft", "known_error": "In our tests on 21 metals, its reflectance near 633 nm missed the measured one by 4 percentage points in the median, but by 19 to 28 in copper, TiN and AuAl₂, and in an earlier test by 38 in VN."}, "notes": ["The spectrum is that of independent particles, without local fields or spin–orbit coupling. The free electrons' damping isn't calculated, but taken as 0.1 eV. The transitions between bands are smeared by 0.1 eV, and their lifetimes, which would smooth peaks and dips, are left out.", "A reflectance is a flat surface's at normal incidence, and the colour is that of its mirror reflection in daylight. They and ε are means over polarisations. The film is free-standing and has that mean ε, and the sunlight is AM1.5G. The sphere is far smaller than the wavelength, and a value for a range is a mean over photon energy.", "r²SCAN+rVV10 misplaces the f levels of La, so the transitions from or to them are unreliable."], "caution": "Some of these results are doubtful; see the notes after them.", "values": {"unscreened_plasma_energy_of_free_electrons_eV": null, "polarisation_of_plasmon_and_onset": "none, as they are those of the mean ε", "lowest_plasmon_eV": null, "interband_onset_eV": null, "reflectance_percent": {"450 nm": 35, "550 nm": 36, "633 nm": 35, "650 nm": 35}, "permittivity_at_633_nm": {"ε1": 7.4, "ε2": 9.6}, "interband_ε2": {"0.5 eV": 30, "0.75 eV": 17, "1 eV": 12, "1.25 eV": 11, "1.5 eV": 10, "2 eV": 9.7, "3 eV": 9.9, "5 eV": 8.1}, "colour_CIELAB": {"L*": 66, "a*": 1, "b*": 0, "C*": 1}, "sunlight_absorbed_by_an_opaque_piece_percent": 62, "daylight_through_a_10_nm_film_percent": 41, "width_of_hyperbolic_range_eV": 0.0, "absorption_of_a_small_sphere_in_water_um2_per_um3": {"400 to 700 nm": 13, "700 to 1350 nm": 6.8}, "mean_interband_ε2_from_800_to_2500_nm": 15}, "structure": {"cell": {"a": 6.525, "c": 13.05}, "sites": [["La", "4e", 0, 0, 0.2501], ["La", "4f", 0, 0.5, 0.003], ["Sn", "2a", 0, 0, 0], ["Sb", "2b", 0, 0, 0.5], ["Sb", "2c", 0, 0.5, 0.25], ["Te", "2d", 0, 0.5, 0.75]], "relaxed_in": "r²SCAN+rVV10", "starting_structure": "a calculated one from the Alexandria database"}, "ground_state": {"method": "r²SCAN+rVV10", "program": "dft", "energy_above_hull_meV_per_atom": 15, "magnetic_order": "none"}, "notes_on_the_results": {"notes": ["In this method it is a semimetal, whose few free carriers depend on how the Fermi level is smeared. Their plasma energy comes out about 1.5 eV, which is too rough to count as a value, and the plasmon gets none either.", "The mean ε₂ of the transitions between bands is already over 1 at 0.3 eV, the lowest energy that is looked at, so no onset is given.", "The absorption of a small sphere of it in water has no strong, clear peak between 0.5 and 5 eV, but rises to 57 μm² per μm³ by 5 eV. The sphere's plasmon needs ε₁ near −3.5 and a small ε₂.", "From 4.69 eV to 4.94 eV, ε₁ is negative for one polarisation and positive for another, and that is the widest of several such stretches. But to count as hyperbolic it has to be larger in size than ε₂ in both, and no such range is 0.05 eV wide. Within that stretch it comes nearest at 4.76 eV, where ε is 1.1 + 9.9i across c and −0.94 + 9.0i along c."]}, "run_times": {"this_property": ["r²SCAN+rVV10 single point with independent-particle optics (8 atoms, 245 k-points, 175 bands, k·p interpolation between the k-points): 3.0 min on 4 vCPUs (Intel Xeon)."]}}